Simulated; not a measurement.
{"formula": "MgMnSiO5", "space_group": "P-1", "property": "magnetic ground state among collinear orders", "method": {"name": "r²SCAN+U (U = 1.7 eV on Mn)", "program": "dft", "known_error": "On oxides and halides with a U in our tests, it told rightly whether a magnet has a net moment or is an antiferromagnet in 158 of 184, missed measured ordered moments by 0.3 μB on average, and gave an order to 10 of 11 that really have none. Its competing phases and elements may have used any of our builds. Put on one zero, their energies agreed within 0.13 meV per atom in nine of ten, but about one magnetic run in fifty ended in another state."}, "notes": ["The moments are spins alone, and a site's is that within a sphere whose radius is about 0.4 of its atom's shortest bond.", "A label such as Mn1 counts that element's sites, in the structure's order.", "In our tests on oxides, the gap in r²SCAN with a U missed measured ones by 0.5 eV on average, and was about as often too wide as too narrow."], "caution": "Some of these results are doubtful; see the notes after them.", "values": {"magnetic_order": "antiferromagnetic", "kind_of_order_is_decided_in_this_method": true, "net_moment_μB_per_formula_unit": 0.0, "site_moments_μB": {"Mn1": [2.48, -2.48], "Mn2": [2.51, -2.51]}, "list_of_orders": [{"order": "the ground state's order (spins opposed in all of the Mn1–Mn2 pairs at 3.39 Å, all of the Mn1–Mn1 pairs at 5.05 Å and all at 5.31 Å)", "energy_meV_per_magnetic_atom": -7.1}, {"order": "spins opposed in all of the Mn1–Mn2 pairs at 3.39 Å, none of the Mn1–Mn1 pairs at 5.05 Å and all at 5.31 Å", "energy_meV_per_magnetic_atom": -6.5}, {"order": "spins opposed in all of the Mn1–Mn2 pairs at 3.39 Å, all of the Mn1–Mn1 pairs at 5.05 Å and none at 5.31 Å", "energy_meV_per_magnetic_atom": -5.8}, {"order": "parallel spins", "energy_meV_per_magnetic_atom": 0}]}, "structure": {"cell": {"a": 5.048, "b": 5.312, "c": 6.763, "alpha": 105.61, "beta": 101.21, "gamma": 108.28}, "sites": [["Mg", "2i", 0.3508, 0.7117, 0.2702], ["Mn", "1a", 0, 0, 0], ["Mn", "1b", 0, 0, 0.5], ["Si", "2i", 0.3086, 0.6789, 0.757], ["O", "2i", 0.025, 0.6493, 0.8448], ["O", "2i", 0.1036, 0.9348, 0.2507], ["O", "2i", 0.2979, 0.3715, 0.6154], ["O", "2i", 0.3019, 0.8677, 0.5982], ["O", "2i", 0.4007, 0.2081, 0.0375]], "relaxed_in": "r²SCAN+U (U = 1.7 eV on Mn)", "starting_structure": "a calculated one from the Alexandria database"}, "ground_state": {"method": "r²SCAN+U", "program": "dft", "energy_above_hull_meV_per_atom": 62}, "notes_on_the_results": {"notes": ["By their coarse meshes of k-points, the list's energies can be several meV off.", "Spins are opposed in all of the Mn1–Mn2 pairs at 3.38 Å. The spins form alternating (1 −1 2) layers, 2.5 Å apart.", "This is the lowest state found from 13 collinear starts. The list's distances and energies, per Mn, are from rougher runs with fewer k-points, on the structure relaxed from parallel spins. With the two compared states relaxed and with the full k-points, this state lies 8.4 meV per Mn below parallel spins. The list leaves out further states, from −3.3 up."]}}